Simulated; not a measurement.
{"formula": "CsNaNiH6", "space_group": "P312", "property": "band gap", "method": {"name": "HSE06, without phonons or spin–orbit coupling, but for the values that name the coupling", "program": "dft", "known_error": "In our tests on eight compounds of Cr, Fe, Co or Ni without moments, HSE06's gap was always wider than the measured one, by 0.5 to 2.3 eV, about as much as it lay above plain r²SCAN's."}, "notes": ["HSE06's band edges were sought on its k-mesh, at points where the ground state's bands lie at or near their edges, and where its own levels pointed to a narrower gap. So a place that symmetry doesn't fix is usually taken from those bands, and is only rough.", "Coordinates of k are in the reciprocal axes of the conventional cell."], "structure": {"cell": {"a": 5.268, "c": 5.848}, "sites": [["Cs", "1a", 0, 0, 0], ["Na", "1d", "1/3", "2/3", 0.5], ["Ni", "1f", "2/3", "1/3", 0.5], ["H", "6l", 0.4398, 0.1053, 0.6515]], "relaxed_in": "r²SCAN", "starting_structure": "a calculated one from the Alexandria database"}, "values": {"band_gap_eV": 4.72, "gap_type": "indirect", "valence_top_at": "near k = (0, 0, 0.25)", "conduction_bottom_at": "L", "least_direct_gap_eV": 5.1, "least_direct_gap_at": "L", "band_gap_with_spin_orbit_eV": 4.71}, "ground_state": {"method": "r²SCAN", "program": "dft", "energy_above_hull_meV_per_atom": 63, "band_gap_eV": 4.03, "magnetic_order": "none"}, "notes_on_the_results": {"notes": ["The gap with spin–orbit coupling is HSE06's, less the 0.01 eV that the coupling takes from the gap in r²SCAN on this structure."]}, "run_times": {"this_property": ["HSE06 single point with band energies (9 atoms, 4×4×4 k-mesh, bands at 2 k-points): 15 s on 16 vCPUs (Intel Xeon).", "r²SCAN+SOC single point with band energies (9 atoms, 81 k-points, with a search for the band edges over many further k-points): 12 s on 16 vCPUs (Intel Xeon).", "Together these used 7.2 vCPU-minutes.", "Of these, the runs added for a study of the band edges with spin–orbit coupling (methods run: r²SCAN+SOC) used 3.2 vCPU-minutes.", "A calculation may also rest on runs that weren't added for it."]}}